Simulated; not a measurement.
{"material": "amorphous Fe₆₈B₁₆Ni₁₀Mo₄Si₂", "nominal_atomic_percent": {"B": 16.0, "Fe": 68.0, "Mo": 4.0, "Ni": 10.0, "Si": 2.0}, "how_its_cells_were_made": "The learned potential PET-OMat-S 1.0 cooled 4 melts of about 100 atoms (starting temperature 2500 to 2800 K) at 69 to 76 K/ps, with its pressure corrected to DFT's, to 45% of their starting temperature, and then to 300 K in a few ps. VASP, in r²SCAN at one k-point, with collinear spin from a ferromagnetic start, then relaxed each glass's atoms and volume at 0 K. So fast a quench leaves more disorder than a real glass has, and the composition may really crystallise or unmix.", "cell": "Number 4 of 4. One cell's values scatter about the glass's.", "atoms_in_the_cell": {"B": 16, "Fe": 68, "Mo": 4, "Ni": 10, "Si": 2}, "structure": {"method": "A learned potential's quench, relaxed in r²SCAN by VASP.", "cubic_cell_side_angstrom": 10.283, "positions_angstrom": {"B": [[5.31, 9.14, 7.73], [2.11, 4.11, 2.55], [3.54, 7.4, 1.55], [9.35, 6.02, 2.71], [0.55, 6.79, 3.16], [7.31, 2.52, 1.88], [8.86, 9.53, 2.1], [2.49, 5.59, 9.21], [6.08, 8.09, 3.54], [7.38, 5.9, 5.28], [3.65, 6.15, 4.72], [8.8, 5.5, 8.83], [4.97, 2.69, 0.13], [4.54, 4.7, 5.29], [8.73, 9.67, 5.96], [10.03, 3.63, 0.54]], "Fe": [[3.11, 0.49, 2.55], [3.59, 2.14, 8.88], [8.34, 0.05, 4.01], [0.6, 5.14, 1.64], [4.3, 0.4, 6.5], [0.47, 4.58, 3.96], [6.72, 0.16, 6.01], [2.47, 6.15, 3.02], [0.43, 5.41, 9.59], [4.32, 4.57, 9.21], [5.01, 6.37, 2.83], [2.47, 4.4, 5.3], [10.09, 1.5, 10.05], [1.03, 9.26, 9.32], [8.0, 1.57, 8.38], [5.35, 2.01, 2.38], [7.36, 8.01, 1.75], [8.67, 3.92, 2.56], [8.12, 3.48, 10.16], [9.96, 8.14, 6.55], [7.35, 6.16, 3.22], [9.65, 10.24, 7.85], [5.97, 9.13, 9.84], [1.96, 2.4, 4.0], [5.73, 7.12, 7.96], [8.11, 3.95, 7.48], [6.78, 5.28, 9.14], [5.32, 10.11, 4.09], [0.87, 2.46, 1.9], [6.85, 0.11, 2.06], [9.93, 8.57, 3.96], [8.45, 5.68, 0.81], [2.03, 4.07, 7.74], [2.45, 1.85, 6.28], [3.88, 8.24, 6.41], [6.25, 4.29, 4.17], [1.81, 9.4, 6.97], [6.76, 1.53, 0.19], [1.62, 7.04, 5.18], [4.26, 3.31, 6.92], [8.01, 6.54, 7.11], [10.01, 3.33, 8.57], [5.62, 6.65, 0.48], [7.17, 2.06, 3.96], [3.43, 9.98, 8.68], [3.29, 5.36, 0.97], [6.08, 4.92, 6.73], [1.78, 3.48, 10.06], [3.7, 5.87, 6.97], [6.09, 3.07, 8.7], [2.69, 10.08, 4.79], [10.23, 5.46, 6.98], [5.57, 6.85, 5.23], [8.45, 4.08, 5.16], [4.58, 0.59, 0.43], [1.63, 7.16, 0.37], [8.68, 1.67, 6.14], [1.3, 1.4, 8.19], [7.68, 7.4, 9.61], [8.96, 1.37, 1.86], [3.36, 2.78, 1.4], [9.37, 6.37, 4.79], [0.41, 3.09, 6.1], [0.54, 9.93, 1.25], [9.77, 7.71, 1.3], [4.02, 4.23, 3.25], [1.69, 6.99, 7.77], [3.8, 8.15, 3.86]], "Mo": [[5.94, 4.26, 1.32], [3.74, 7.45, 9.29], [4.43, 2.21, 4.63], [8.52, 9.7, 10.15]], "Ni": [[7.53, 8.98, 7.68], [9.72, 2.25, 4.04], [9.8, 7.47, 8.84], [5.03, 8.79, 1.86], [0.31, 0.39, 5.59], [7.61, 8.13, 5.08], [2.92, 9.17, 0.72], [5.77, 0.73, 8.31], [6.43, 2.48, 6.32], [1.73, 8.48, 2.77]], "Si": [[2.16, 1.03, 0.21], [0.71, 0.42, 3.37]]}}, "density": {"method": "The volume that VASP's r²SCAN gave after the learned potential's quench.", "known_error": "Against 31 measured amorphous metals it was 3% high on average, and its root-mean-square error in a change was 9%.", "g_per_cm3": 7.63}}